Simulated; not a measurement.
{"formula": "Rb3K5Br8", "space_group": "R-3m", "property": "relaxed structure and formation energy", "method": {"name": "r²SCAN+rVV10", "program": "dft"}, "notes": ["A learned potential took the relaxation's first steps, and DFT finished it. No distortion of lower symmetry was looked for, except any that an order of spins or orbitals brings, so the crystal may be unstable against one.", "The hull is built from a list of measured and predicted phases of these elements, in the same method. Most of those were relaxed by a learned potential and then loosely by DFT, which in a few left the potential's cell as it was.", "A label such as K1 counts that element's sites, in the structure's order.", "The formation energy is relative to bcc Rb, bcc K and solid Br₂.", "Our list of phases has no other structure of this formula, so none was compared.", "The gap of a halide in r²SCAN+rVV10 is typically 25 to 35% too narrow, by our tests."], "values": {"formation_energy_eV_per_atom": -1.977, "energy_above_hull_meV_per_atom": 4, "cohesive_energy_eV_per_atom": 3.16, "band_gap_eV": 4.95, "gap_is_direct": true, "least_direct_gap_eV": 4.95, "density_g_per_cm3": 3.07, "volume_Å3_per_atom": 36.88, "magnetic_order": "none", "dimensions_of_bonding": 3, "is_polar": false, "nearest_neighbours_Å": {"K–Br": 3.27, "Rb–Br": 3.39}, "neighbours": {"Rb": "6 Br at 3.39 Å [RbBr₆ octahedron]", "K1": "6 Br at 3.33 Å [KBr₆ octahedron]", "K2": "6 Br at 3.33 Å [KBr₆ octahedron]", "K3": "6 Br at 3.27 Å [KBr₆ octahedron]", "Br1": "3 K at 3.27 Å and 3 Rb at 3.39 Å", "Br2": "4 K (2 at 3.27 and 2 at 3.33 Å) and 2 Rb at 3.39 Å"}, "lowest_mixture_of_other_formulas": [{"formula": "KBr", "space_group": "Fm-3m", "share_of_atoms": 0.625, "formation_energy_eV_per_atom": -1.979, "structure_is_from": "the Materials Project"}, {"formula": "RbBr", "space_group": "Pm-3m", "share_of_atoms": 0.375, "formation_energy_eV_per_atom": -1.985, "structure_is_from": "the Materials Project"}], "energy_above_that_mixture_meV_per_atom": 4}, "structure": {"cell": {"a": 9.409, "c": 23.094}, "sites": [["Rb", "9d", 0.5, 0, 0.5], ["K", "3a", 0, 0, 0], ["K", "3b", 0, 0, 0.5], ["K", "9e", 0.5, 0, 0], ["Br", "6c", 0, 0, 0.2544], ["Br", "18h", 0.1638, 0.8362, 0.5862]], "relaxed_in": "r²SCAN+rVV10", "before_relaxation": {"source": "a calculated one from the Alexandria database", "space_group": "R-3m", "cell": {"a": 9.622, "c": 23.604}, "sites": [["Rb", "9d", 0.5, 0, 0.5], ["K", "3a", 0, 0, 0], ["K", "3b", 0, 0, 0.5], ["K", "9e", 0.5, 0, 0], ["Br", "6c", 0, 0, 0.2541], ["Br", "18h", 0.1641, 0.8359, 0.5859]]}}, "notes_on_the_results": {"notes": ["The RbBr in the mixture lies 3 meV per atom below its usual form, which is in space group Fm-3m (COD 9009737).", "The relaxed crystal is itself among the listed phases, one from Alexandria.", "No moments survive from a start with parallel spins.", "The band gap is direct, at Γ."], "on_the_method": {"known_error": "On compounds with a large volume per atom in our tests, it missed measured formation enthalpies by 0.06 eV per atom and volumes by 1.7% on average. Its competing phases and elements may have used any of our builds. Put on one zero, their energies agreed within 0.13 meV per atom in nine of ten, but about one magnetic run in fifty ended in another state."}}, "run_times": {"relaxation_and_ground_state": ["The learned potential PET-MAD, first guess at the structure, which DFT may not use (16 atoms): 16 s on 4 vCPUs (AMD EPYC).", "r²SCAN+rVV10 single point (16 atoms, 16 k-points, spin-polarised): 20 s on 4 vCPUs (Intel Xeon).", "r²SCAN+rVV10 relaxation, 2 runs (16 atoms): 11 s (16 k-points, 5 steps) and 12 s (4×4×4 k-mesh, 2 steps) on 16 vCPUs (Intel Xeon).", "r²SCAN+rVV10 single point with band energies (16 atoms, 16 k-points, bands at 30 k-points): 9 s on 16 vCPUs (Intel Xeon).", "r²SCAN+rVV10 single point with band energies (16 atoms, 16 k-points, bands at 3 k-points): 13 s on 4 vCPUs (Intel Xeon).", "Together these used 12 vCPU-minutes."]}}